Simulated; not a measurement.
{"formula": "SrCoRhP2", "space_group": "I-4m2", "property": "Bader charges", "method": {"name": "r²SCAN, with Bader's analysis of the density", "program": "our DFT code", "known_error": "In our tests on over 100 crystals, our DFT code's and VASP's mean charges of an element differed by 0.01 e in the median, and by about 0.3 e at most, in perchlorates, where our DFT code's match a calculation with all the electrons."}, "notes": ["A Bader charge is not an oxidation state: in a salt it's usually smaller, and in an alloy it also counts how the atoms share the space.", "Our own script averages the atoms' charges, and gives any maximum of the density on a bond between two like atoms of a non-metal or metalloid to those atoms.", "Electrons between the atoms, as in an electride, count as an atom's unless the density has a maximum there.", "The remaining notes are on the crystal's structure and ground state.", "r²SCAN puts the magnetic metals Cr, Fe and Co too low in energy beside many of their compounds, so one that has been made can seem unstable, most of all where that element is among its competing phases.", "r²SCAN can give a metal moments that are too large, or that the real one lacks, and can choose the wrong order."], "structure": {"cell": {"a": 3.913, "c": 11.583}, "sites": [["Sr", "2a", 0, 0, 0], ["Co", "2c", 0, 0.5, 0.25], ["Rh", "2d", 0, 0.5, 0.75], ["P", "4e", 0, 0, 0.3519]], "relaxed_in": "r²SCAN", "starting_structure": "a calculated one from the Alexandria database"}, "values": {"mean_charges_e": {"Sr": 1.44, "Co": 0.25, "Rh": -0.34, "P": -0.67}, "mean_basin_volumes_Å3": {"Sr": 18.4, "Co": 12.1, "Rh": 17.2, "P": 20.4}}, "ground_state": {"method": "r²SCAN", "program": "our DFT code", "energy_above_hull_meV_per_atom": 42, "magnetic_order": "antiferromagnetic"}, "run_times": {"this_property": ["Our DFT code, r²SCAN single point with Bader charges (10 atoms, 504 k-points, spin-polarised): 45 s on 16 vCPUs (AMD EPYC)."]}}